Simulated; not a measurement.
{"formula": "GdMo16O44", "space_group": "P1", "property": "band gap", "method": {"name": "HSE06, without phonons or spin–orbit coupling", "program": "dft", "known_error": "In our one test on a magnet of a 4d or 5d metal HSE06's gap was about 2 eV wider than the measured one, and in 44 magnetic insulators of 3d metals it missed by 0.7 eV on average."}, "notes": ["Those differ slightly, which adds to the error of any difference between the runs, and can by itself fail a check.", "HSE06 with spin–orbit coupling isn't set up here for magnets.", "An atomic sphere holds only a third to three quarters of a 4d or 5d ion's spin.", "Coordinates of k are in the reciprocal axes of the conventional cell.", "The remaining notes are on the crystal's structure and ground state.", "The gap in r²SCAN+U may be too narrow, but a U on Mo or W can also open a gap in a crystal that is really a metal.", "r²SCAN+U can choose the wrong magnetic order, or give one to a crystal that really has none.", "With a U, an order of the d orbitals can distort a crystal far more than it really does."], "caution": "Some of these results are doubtful; see the notes after them.", "values": {"band_gap_eV": 0.62, "gap_type": "direct", "valence_top_at": "zone-boundary point k = (−0.5, 0.5, 0.5)", "conduction_bottom_at": "zone-boundary point k = (−0.5, 0.5, 0.5)", "least_direct_gap_eV": 0.62, "band_gap_with_spin_orbit_eV": null, "sizes_of_the_largest_moments_within_atomic_spheres_μB": {"Gd": 6.89, "Mo": 1.25, "O": 0.14}}, "structure": {"cell": {"a": 10.869, "b": 10.948, "c": 11.119, "alpha": 90.39, "beta": 118.63, "gamma": 119.74}, "sites": [["Gd", "1a", 0, 0, 0], ["Mo", "1a", 0.19, 0.3315, 0.6195], ["Mo", "1a", 0.2328, 0.5767, 0.387], ["Mo", "1a", 0.2477, 0.6239, 0.859], ["Mo", "1a", 0.2663, 0.8304, 0.1475], ["Mo", "1a", 0.2776, 0.8632, 0.6227], ["Mo", "1a", 0.2928, 0.129, 0.8618], ["Mo", "1a", 0.3003, 0.1479, 0.4406], ["Mo", "1a", 0.3133, 0.4376, 0.1442], ["Mo", "1a", 0.6854, 0.5577, 0.8537], ["Mo", "1a", 0.7017, 0.8483, 0.5596], ["Mo", "1a", 0.7131, 0.1258, 0.3746], ["Mo", "1a", 0.7131, 0.8744, 0.1362], ["Mo", "1a", 0.7319, 0.1666, 0.8489], ["Mo", "1a", 0.7588, 0.3736, 0.1448], ["Mo", "1a", 0.7712, 0.4246, 0.6111], ["Mo", "1a", 0.8056, 0.6671, 0.3724], ["O", "1a", 0.009, 0.4829, 0.2572], ["O", "1a", 0.0445, 0.7771, 0.498], ["O", "1a", 0.086, 0.8316, 0.0824], ["O", "1a", 0.1709, 0.086, 0.2523], ["O", "1a", 0.1766, 0.007, 0.9235], ["O", "1a", 0.1868, 0.2091, 0.7566], ["O", "1a", 0.2027, 0.1879, 0.5095], ["O", "1a", 0.2263, 0.4589, 0.497], ["O", "1a", 0.2258, 0.4776, 0.7425], ["O", "1a", 0.2297, 0.4977, 0.9966], ["O", "1a", 0.2414, 0.4468, 0.2562], ["O", "1a", 0.2459, 0.2556, 0.0799], ["O", "1a", 0.2634, 0.7197, 0.4985], ["O", "1a", 0.2672, 0.765, 0.0021], ["O", "1a", 0.2709, 0.7537, 0.7485], ["O", "1a", 0.2735, 0.7131, 0.2566], ["O", "1a", 0.3097, 0.0293, 0.7517], ["O", "1a", 0.3223, 0.0064, 0.5012], ["O", "1a", 0.4511, 0.0148, 0.2515], ["O", "1a", 0.4591, 0.4364, 0.7483], ["O", "1a", 0.4956, 0.6877, 0.4962], ["O", "1a", 0.502, 0.2709, 0.009], ["O", "1a", 0.5023, 0.3103, 0.5013], ["O", "1a", 0.5071, 0.7298, 0.9906], ["O", "1a", 0.5385, 0.5593, 0.2453], ["O", "1a", 0.5429, 0.9842, 0.743], ["O", "1a", 0.6852, 0.9938, 0.5049], ["O", "1a", 0.6881, 0.9674, 0.2446], ["O", "1a", 0.7246, 0.2861, 0.7438], ["O", "1a", 0.7358, 0.2503, 0.2462], ["O", "1a", 0.7359, 0.2776, 0.5015], ["O", "1a", 0.7389, 0.2331, 0.9996], ["O", "1a", 0.7524, 0.7387, 0.9195], ["O", "1a", 0.7589, 0.5533, 0.7426], ["O", "1a", 0.7668, 0.4933, 0.9993], ["O", "1a", 0.7737, 0.5392, 0.5012], ["O", "1a", 0.7779, 0.521, 0.2515], ["O", "1a", 0.7964, 0.8094, 0.4871], ["O", "1a", 0.8252, 0.8007, 0.2426], ["O", "1a", 0.8281, 0.9979, 0.0728], ["O", "1a", 0.8313, 0.9052, 0.7473], ["O", "1a", 0.9092, 0.1619, 0.9057], ["O", "1a", 0.9669, 0.2264, 0.5003], ["O", "1a", 0.9909, 0.5164, 0.741]], "relaxed_in": "r²SCAN+U (U = 2.7 eV on Mo)", "starting_structure": "a calculated one from the Open Quantum Materials Database"}, "ground_state": {"method": "r²SCAN+U", "program": "dft", "energy_above_hull_meV_per_atom": 2, "band_gap_eV": 0.68, "magnetic_order": "ferrimagnetic"}, "notes_on_the_results": {"notes": ["Both edges belong to the majority spin.", "HSE06's state is the lower of two that were found with the d or f orbitals filled differently, by 2 meV per atom.", "HSE06 can hold up moments and open a false gap in a compound of a 4d or 5d metal that is really a metal, as many ruthenates and molybdates are.", "The remaining notes are on the crystal's structure and ground state.", "The crystal's relaxation began in space group R-3 with 61 atoms in the primitive cell, and didn't keep that symmetry.", "Against the structure on which the magnetic orders were first compared, the lowest one's relaxation shifts atoms by up to 0.10 Å."]}, "run_times": {"this_property": ["HSE06 single point with band energies (61 atoms, 8 k-points, bands at 1 k-point, spin-polarised): 2.3 min on 32 vCPUs (AMD EPYC).", "PBEsol+U single point, 2 runs (61 atoms, 4 k-points, spin-polarised): 21 to 70 s each on 4 vCPUs.", "PBEsol+U search for the lowest filling of the orbitals (61 atoms, 4 k-points, spin-polarised, light settings): 4.5 min on 16 vCPUs (AMD EPYC).", "HSE06 single point with band energies, with its SCF unconverged (61 atoms, 8 k-points, bands at 1 k-point, spin-polarised): 5.7 min on 32 vCPUs (AMD EPYC).", "HSE06 single point with band energies (61 atoms, 8 k-points, bands at 1 k-point, spin-polarised): 19 min on 32 vCPUs (AMD EPYC).", "Together these used 15 vCPU-hours."]}}